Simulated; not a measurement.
{"formula": "CaNbO4", "space_group": "P-1", "property": "orbital make-up of the electronic states", "method": {"name": "r²SCAN, with Löwdin's projections of the states", "program": "our DFT code", "known_error": "In our tests on 61 crystals, our DFT code and VASP agreed within 0.05 eV on a centre and 1 point on a share nine times in ten, but another choice of orbitals often changes a share by 10 to 60% of itself, and typically moves a centre by 0.1 eV, or by 0.3 for an early metal's d and 0.7 for a metal's p."}, "notes": ["Our DFT code projects the states on free atoms' orbitals, made orthogonal by Löwdin's method, and our own script averages over energy, so counts and shares are approximate.", "A shell's centre is the mean energy of the middle 80% of its filled states, over all its element's atoms, and its marks are the means around their 10% and 90% points. Its count includes its share of the bonds, so a formally empty shell has one too.", "What a shell has below the lowest energy that is counted, as in the 2s bands of N, O and F, is left out, so its count can be short.", "Energies are from the valence-band top, and states are counted down to −12 eV. A shell may have gaps between its marks, so its centre is a mean and needn't be a level. Weight in a distant band can pull a mark far out, and the centre too.", "The shares of the highest filled and the lowest empty state are means over any states that are degenerate with them. Those within 0.3 eV can differ, since a flatter band nearby can outweigh that state.", "The rest of the states lies in shells that aren't named, such as most elements' outer s, or in no orbital, as between the atoms. Most metals' empty p shells aren't projected on, so their neighbours' counts and shares take in part of that weight.", "The empty d shell of Ca is projected on for the shares, and not for the counts.", "The d shell of Ca is wide enough to take in part of the neighbours' states, so its weight in the filled states can be too high.", "The remaining notes are on the crystal's structure and ground state.", "In a wide-gap oxide of Ti, V, Nb, Ta, Mo or W, the gap in r²SCAN is typically 0 to 15% below the measured edge of absorption, by our tests."], "values": {"filled_shells": {"Nb 4d": {"electrons_per_atom": 2.5, "centre_eV": -3.85, "lower_mark_eV": -5.3, "upper_mark_eV": -2.0}, "O 2p": {"electrons_per_atom": 4.8, "centre_eV": -2.68, "lower_mark_eV": -5.1, "upper_mark_eV": -0.9}}, "shares_within_0.3_eV_of_the_valence_band_top_percent": {"O 2p": 91, "Nb 4d": 6, "Ca 3d": 1, "the rest": 1}, "shares_within_0.3_eV_of_the_conduction_band_bottom_percent": {"Nb 4d": 65, "O 2p": 25, "Ca 3d": 3, "the rest": 7}, "shares_of_the_highest_filled_state_percent": {"O 2p": 94, "Nb 4d": 3, "Ca 3d": 1, "the rest": 1}, "shares_of_the_lowest_empty_state_percent": {"Nb 4d": 70, "O 2p": 20, "Ca 3d": 5, "the rest": 5}}, "structure": {"cell": {"a": 5.289, "b": 5.408, "c": 6.408, "alpha": 70.84, "beta": 78.31, "gamma": 83.44}, "sites": [["Ca", "2i", 0.2029, 0.4249, 0.235], ["Nb", "2i", 0.2723, 0.0827, 0.8496], ["O", "2i", 0.0158, 0.8058, 0.9269], ["O", "2i", 0.1766, 0.3476, 0.6175], ["O", "2i", 0.4873, 0.0544, 0.3848], ["O", "2i", 0.4966, 0.7532, 0.041]], "relaxed_in": "r²SCAN", "starting_structure": "a calculated one from the Alexandria database"}, "ground_state": {"method": "r²SCAN", "program": "our DFT code", "energy_above_hull_meV_per_atom": 67, "magnetic_order": "none"}, "run_times": {"this_property": ["Our DFT code, r²SCAN single point with density of states, 2 runs (12 atoms, 5×5×5 k-mesh, 1,210-point k-mesh for the density of states): 22 to 31 s each on 16 vCPUs (AMD EPYC).", "Of these, the runs added for the analysis of the shells (methods run: r²SCAN) used 8.3 vCPU-minutes.", "Of these, the runs added for the analysis of the band edges (methods run: r²SCAN) used 5.9 vCPU-minutes.", "A calculation may also rest on runs that weren't added for it."]}}